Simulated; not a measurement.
{"formula": "Zr2FePtBi2", "space_group": "I-42d", "property": "Mössbauer parameters", "of": {"nucleus": "57Fe"}, "method": {"name": "r²SCAN", "program": "dft", "known_error": "In our tests its isomer shifts missed 37 measured ones by 0.07 mm/s on average, and its splittings were typically a quarter off, but far more in FeSi, FeP and FeSe and where d orbitals are nearly degenerate."}, "notes": ["The parameters are for atoms at rest. Velocities are for the γ ray of 14.41 keV. The splitting has the sign of eQVzz, for the excited level's tabulated quadrupole moment Q of +160 mb (Stone, IAEA, INDC(NDS)-0833, 2021).", "The isomer shift is against α-iron, at room temperature, from the density at the nucleus by a straight line that is fitted to the measured shifts of 37 sites.", "Spin–orbit coupling is left out, which can move the gradients at and beside Pt and Bi. In our tests it moved some heavy elements' by next to nothing, and Bi's in Bi₂Se₃ by over half.", "The remaining notes are on the crystal's structure and ground state.", "r²SCAN puts the magnetic metals Cr, Fe and Co too low in energy beside many of their compounds, so one that has been made can seem unstable, most of all where that element is among its competing phases."], "caution": "The crystal's structure or ground state is in some doubt; see the notes after the results.", "values": {"sites": {"Fe": {"isomer_shift_mm_per_s": 0.28, "quadrupole_splitting_mm_per_s": 0.07, "Vzz_1e21_V_per_m2": 0.43, "asymmetry": 0, "Vzz_axis": "along c"}}}, "structure": {"cell": {"a": 6.374, "c": 12.62}, "sites": [["Zr", "8d", 0.2437, 0.25, 0.125], ["Fe", "4a", 0, 0, 0], ["Pt", "4b", 0, 0, 0.5], ["Bi", "8d", 0.7707, 0.25, 0.125]], "relaxed_in": "r²SCAN", "starting_structure": "a calculated one from the Open Quantum Materials Database"}, "ground_state": {"method": "r²SCAN", "program": "dft", "energy_above_hull_meV_per_atom": 71, "magnetic_order": "none"}, "notes_on_the_results": {"notes": ["By Löwdin's projections, Fe's d orbitals hold 7.17 electrons, and dxy + dx²−y² − (dxz + dyz)/2 − dz² is +0.02, with z along the axis of Vzz. These counts move charge from anions to cations, so they compare only between sites with like neighbours, and to about 0.03 electron. A positive imbalance makes Vzz more positive, but uneven p orbitals, which aren't counted, often outweigh it.", "The remaining notes are on the crystal's structure and ground state.", "Spin–orbit coupling narrows the gap in r²SCAN little, if at all. In our tests on such compounds of Pb, Bi or Po, that gap was typically 20 to 30% narrower than HSE06's, which may itself be too wide."]}, "run_times": {"this_property": ["r²SCAN single point with electric field gradients (12 atoms, 147 k-points): 20 s on 4 vCPUs (AMD EPYC).", "r²SCAN single point (12 atoms, 147 k-points): 29 s on 4 vCPUs (AMD EPYC).", "Together these used 3.3 vCPU-minutes."]}}